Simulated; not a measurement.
{"formula": "Sc2Rh5SiB2", "space_group": "P4/mbm", "property": "vacancy", "of": {"defect": "Si vacancy", "charge": 0}, "method": {"name": "r²SCAN supercell, relaxed in a fixed cell", "program": "dft", "known_error": "In 25 pure metals the vacancy's energy was 0.3 eV from the measured one on average and up to 1.1 eV off; no alloy or metallic compound was checked, and of magnetic compounds only two oxides, whose O vacancies were 0.3 and 0.9 eV too high."}, "notes": ["It is in a supercell of 60 atoms that repeats every 9.3 Å.", "In the compound the chemical potential of Si is at most its element's, and wherever it is lower, the vacancy costs less by as much."], "caution": "Some of these results are doubtful; see the notes after them.", "structure": {"cell": {"a": 9.106, "c": 3.105}, "sites": [["Sc", "4g", 0.1745, 0.6745, 0], ["Rh", "2c", 0, 0.5, 0.5], ["Rh", "8j", 0.071, 0.2123, 0.5], ["Si", "2a", 0, 0, 0], ["B", "4g", 0.3759, 0.8759, 0]], "relaxed_in": "r²SCAN", "starting_structure": "a calculated one from the Materials Cloud three-dimensional crystals database, as copied in the data set Massive Atomic Diversity"}, "values": {"formation_energy_with_its_atom_put_in_its_element_eV": 2.27, "the_same_with_no_atom_moved_eV": 2.75, "element_as": "Si (space group Fd-3m)", "change_of_net_moment_muB": 0.0}, "ground_state": {"method": "r²SCAN", "program": "dft", "energy_above_hull_meV_per_atom": 0, "magnetic_order": "none"}, "notes_on_the_results": {"notes": ["The energy with no atom moved is rough, since it adds the gain by relaxing as found on the relaxation's coarser k-points.", "Relaxing moves the nearest atoms: 8 Rh by 0.06 Å outwards.", "The final run's finer k-points lowered the vacancy's energy by 0.08 eV, which is included. A learned potential (PET-OMat) gave DFT its first guess, and found no other low minimum by pushing the atoms around this vacancy."]}, "run_times": {"this_property": ["The learned potential PET-OMat, relaxations of a supercell with a vacancy (59 atoms, 1 defect position): 28 s on 16 vCPUs (AMD EPYC).", "r²SCAN relaxation in a fixed cell, 2 runs (24 k-points): 34 s (59 atoms, 4 steps) and 40 s (60 atoms, 5 steps) on 16 vCPUs (AMD EPYC).", "r²SCAN single point, 5 runs: from 23 s (59 atoms, 24 k-points) to 3.0 min (59 atoms, 224 k-points) on 16 vCPUs (AMD EPYC), summing to 5.5 min.", "r²SCAN single point (20 atoms, 72 k-points): 20 s on 4 vCPUs (AMD EPYC).", "Together these used 1.9 vCPU-hours.", "Its runs, timed or not, include those on the perfect crystal, but not any shared ones behind its element's energy."]}}